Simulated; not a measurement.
{"formula": "MgV4O8F4", "space_group": "P1", "property": "electric field gradients and quadrupole couplings", "method": {"name": "r²SCAN+U (U = 1 eV on V)", "program": "dft", "known_error": "In our tests on 74 crystals, none a known magnet or with a U, 83 quadrupole couplings lay typically 10% from the measured ones, but small ones can be far off, and in four salts with nearly degenerate d orbitals Fe's Mössbauer splittings were mostly 1.6 to 3 times too large."}, "notes": ["The gradients are for atoms at rest. Vzz is the tensor's principal value of largest size. A coupling is the size of eQVzz/h, for the isotope's tabulated quadrupole moment Q (Stone, IAEA, INDC(NDS)-0833, 2021). A site's number counts its element's sites in the structure's order.", "The gradients are those of the magnetic state, whose order, uneven filling of the orbitals or slight distortion can give a site a gradient or an asymmetry that the structure's symmetry forbids. Where it makes a site's atoms differ, the largest is given. An NQR line leaves out the hyperfine field of that order, which would split it.", "The remaining notes are on the crystal's structure and ground state.", "r²SCAN+U can choose the wrong magnetic order, or give one to a crystal that really has none.", "A U can give moments to a compound with one d electron that really has none, as it does the metal SrVO₃, and VO₂, whose ions really pair."], "caution": "Some of these results are doubtful; see the notes after them.", "values": {"sites": {"Mg": {"Vzz_1e21_V_per_m2": 1.05, "asymmetry": 0.28, "isotope": "25Mg", "quadrupole_coupling_size_MHz": 5.07, "highest_NQR_line_MHz": 1.5}, "V1": {"Vzz_1e21_V_per_m2": 3.25, "asymmetry": 0.57, "Vzz_axis": "at 40° to its shortest bond (to O)", "isotope": "51V", "quadrupole_coupling_size_MHz": 4.09, "highest_NQR_line_MHz": 0.846}, "V2": {"Vzz_1e21_V_per_m2": 5.14, "asymmetry": 0.45, "Vzz_axis": "towards a neighbouring O", "isotope": "51V", "quadrupole_coupling_size_MHz": 6.46, "highest_NQR_line_MHz": 1.36}, "V3": {"Vzz_1e21_V_per_m2": 4.05, "asymmetry": 0.87, "Vzz_axis": "towards a neighbouring O", "isotope": "51V", "quadrupole_coupling_size_MHz": 5.09, "highest_NQR_line_MHz": 1.0}, "V4": {"Vzz_1e21_V_per_m2": -2.43, "asymmetry": 0.98, "isotope": "51V", "quadrupole_coupling_size_MHz": 3.06, "highest_NQR_line_MHz": 0.587}, "O1": {"Vzz_1e21_V_per_m2": 4.11, "asymmetry": 0.66, "isotope": "17O", "quadrupole_coupling_size_MHz": 2.54, "highest_NQR_line_MHz": 0.711}, "O2": {"Vzz_1e21_V_per_m2": -3.4, "asymmetry": 0.81, "isotope": "17O", "quadrupole_coupling_size_MHz": 2.1, "highest_NQR_line_MHz": 0.573}, "O3": {"Vzz_1e21_V_per_m2": 3.24, "asymmetry": 0.24, "isotope": "17O", "quadrupole_coupling_size_MHz": 2.01, "highest_NQR_line_MHz": 0.596}, "O4": {"Vzz_1e21_V_per_m2": 3.29, "asymmetry": 0.8, "isotope": "17O", "quadrupole_coupling_size_MHz": 2.04, "highest_NQR_line_MHz": 0.557}, "O5": {"Vzz_1e21_V_per_m2": -3.47, "asymmetry": 0.49, "isotope": "17O", "quadrupole_coupling_size_MHz": 2.15, "highest_NQR_line_MHz": 0.618}, "O6": {"Vzz_1e21_V_per_m2": 4.06, "asymmetry": 0.29, "isotope": "17O", "quadrupole_coupling_size_MHz": 2.51, "highest_NQR_line_MHz": 0.741}, "O7": {"Vzz_1e21_V_per_m2": 4.04, "asymmetry": 0.36, "isotope": "17O", "quadrupole_coupling_size_MHz": 2.5, "highest_NQR_line_MHz": 0.732}, "O8": {"Vzz_1e21_V_per_m2": 3.02, "asymmetry": 0.34, "isotope": "17O", "quadrupole_coupling_size_MHz": 1.87, "highest_NQR_line_MHz": 0.549}, "F1": {"Vzz_1e21_V_per_m2": 9.18, "asymmetry": 0.48}, "F2": {"Vzz_1e21_V_per_m2": 11.0, "asymmetry": 0.18}, "F3": {"Vzz_1e21_V_per_m2": 7.7, "asymmetry": 0.74}, "F4": {"Vzz_1e21_V_per_m2": 7.9, "asymmetry": 0.57}}}, "structure": {"cell": {"a": 4.975, "b": 5.333, "c": 8.836, "alpha": 82.46, "beta": 77.57, "gamma": 67.19}, "sites": [["Mg", "1a", -0.0055, 0.0106, -0.0027], ["V", "1a", 0.0092, 0.6421, 0.4356], ["V", "1a", 0.2353, -0.0031, 0.6423], ["V", "1a", 0.3281, 0.434, 0.8979], ["V", "1a", 0.6595, 0.5443, 0.1654], ["O", "1a", -0.001, 0.6172, 0.0164], ["O", "1a", 0.0371, 0.3919, 0.5686], ["O", "1a", 0.1588, 0.8759, 0.4977], ["O", "1a", 0.267, 0.1811, 0.83], ["O", "1a", 0.3076, 0.5121, 0.3015], ["O", "1a", 0.3982, 0.6571, 0.7568], ["O", "1a", 0.6007, 0.3327, 0.0129], ["O", "1a", 0.7421, 0.6615, 0.3142], ["F", "1a", 0.4042, 0.8418, 0.0665], ["F", "1a", 0.6307, 0.954, 0.5415], ["F", "1a", 0.8825, 0.0284, 0.7837], ["F", "1a", 0.9195, 0.1751, 0.2011]], "relaxed_in": "r²SCAN+U (U = 1 eV on V)", "starting_structure": "a calculated one from the Materials Project"}, "ground_state": {"method": "r²SCAN+U", "program": "dft", "energy_above_hull_meV_per_atom": 94, "magnetic_order": "antiferromagnetic", "kind_of_order_is_decided_in_this_method": false}, "notes_on_the_results": {"notes": ["By Löwdin's projections, V1's d orbitals hold 3.16 electrons, and dxy + dx²−y² − (dxz + dyz)/2 − dz² is +0.01, with z along the axis of Vzz; V2's d orbitals hold 3.08 electrons, and dxy + dx²−y² − (dxz + dyz)/2 − dz² is +0.46, with z along the axis of Vzz; V3's d orbitals hold 3.20 electrons, and dxy + dx²−y² − (dxz + dyz)/2 − dz² is +0.09, with z along the axis of Vzz. These counts move charge from anions to cations, so they compare only between sites with like neighbours, and to about 0.03 electron. A positive imbalance makes Vzz more positive, but uneven p orbitals, which aren't counted, often outweigh it.", "Where the asymmetry is near 1, Vzz's sign and axis say little.", "The remaining notes are on the crystal's structure and ground state.", "The magnetic order is undecided, since the lowest states are too close to rank with confidence.", "The gap depends on the order: in r²SCAN+U and on the same k-points, another state, with a net moment of 2.0 μB per formula unit, has a gap that is 0.12 eV narrower.", "The electrons with a U may settle in several states, and this is the lowest that a search found in this cell."]}, "run_times": {"this_property": ["r²SCAN+U single point with electric field gradients (34 atoms, 98 k-points, spin-polarised): 3.6 min on 16 vCPUs (AMD EPYC).", "r²SCAN+U single point (34 atoms, 98 k-points, spin-polarised): 3.3 min on 16 vCPUs (AMD EPYC).", "Together these used 1.9 vCPU-hours."]}}